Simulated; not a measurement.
{"fragment": "C2H5", "formula": "C2H5", "covered_by": "CN*, 4 in the cell, or 4.3 a nm²", "face": "NiAl(110)", "about": "Part of a network of reactions for the thermal atomic layer deposition of NiAl on itself. The slab was cut from the crystal at rev-vdW-DF2's lattice (a = 2.881 Å), and is 6.2 Å thick, with its lowest 50% of atoms held and Al and Ni outermost. In rev-vdW-DF2 it had the lowest surface energy of 8 endings of 5 low-index faces that aren't polar, each in its smallest cell, at chemical potentials midway between those of the film's equilibria with its two neighbouring solids. In rev-vdW-DF2's tests of this slab with Cl, CO and an adatom, a finer k-mesh than the energies' moved an energy of adsorption by up to 0.02 eV (1.2%), a wider cell (where the site was the same) by 0.01 eV (1.1%), and more held layers by 0.04 eV (2.9%), where the percentages are of those energies' mean size.", "method": "Plane-wave PAW DFT in our DFT code. rev-vdW-DF2 made the structures and vibrations, from starts that learned potentials proposed, and r²SCAN+rVV10, optB88-vdW and RPBE are single points on those structures. optB88-vdW is close kin to rev-vdW-DF2, so their agreement shows little. RPBE has no dispersion, so it binds large fragments too weakly, to the slab and to each other. A star marks what is adsorbed. Energies are electronic, with no zero-point energy unless they say so. PET-MAD ran with D3 dispersion. The slab is Al32Ni32, with its lowest 32 atoms held, in a cell of 0.94 nm² by 22.5 Å, with a dipole correction. Its k-mesh is 2×2 shifted for structures and 3×3 for energies, which are extrapolated from a Gaussian smearing of 0.2 eV. Each energy had a search for lower electronic states. rev-vdW-DF2's also tested for a magnet, and the other methods have spin only where it found one. In a bond or a structure the slab's atoms are marked (s) and the layer's (l), and z is from the slab's highest atom under the layer alone. Atoms count as bonded within 1.22 times the sum of their covalent radii plus 0.1 Å, and hollows of different stacking aren't told apart. Wavenumbers are with the slab held still, so by the reduced mass the stretch of a bond to one of its atoms is too low, by up to about half where that atom is much the lighter. The layer is held still too, so the stretch of a heavy atom's bond to one of its light atoms can be several times too low. The layer's copies are spectators, and whatever the equation names is added to them. Every structure has that same count, which stay whole on the slab but are arranged anew, and its energy is taken against the layer alone, as its own search arranged it, which needn't be the lowest way. What is added can squeeze the spectators into the rest of a small cell, which can cost more than on a wide face at this coverage. Only a metal atom that is added, bare or in a complex, may bond to spectators, and not if one of its ligands is their like. Any other bond to one counts as another species, and so as another step. Whether such a layer would form, or last at a process's temperature, isn't tested here.", "the_layer_alone_in_rev-vdW-DF2": {"copies_by_their_bonds": {"C to 1 Al and 2 Ni; N to 1 Al and 2 Ni": 4}}, "known_errors": ["Against 9 binding energies of H, O and small molecules on Ru, Rh and Ir, derived from measurements, the mean absolute error was 0.33 eV (29% of the mean size) in rev-vdW-DF2, 0.49 (43%) in r²SCAN+rVV10, 0.33 (29%) in optB88-vdW and 0.29 (25%) in RPBE. In rev-vdW-DF2, all of them were too strong. RPBE's error is mostly that of NH₃ and two alkanes, which it binds too weakly or not at all. In rev-vdW-DF2, 7 differences between them of over 0.2 eV (0.61 on average) were 25% off, and 100% had the right sign. So rev-vdW-DF2 missed our pass mark (0.2 eV and 25%, with differences under 50% off and 85% right in sign). Trends between faces are barely tested. No measured case had a halogen, a precursor or a large ligand, or was on Mo or a compound.", "That check is of clean faces. Among spectators only two values were checked, water's binding among O on Ru and CO's barrier to burning among O on Rh (with 0.44 of a layer, against the measured 0.5), and the mean absolute error was 0.18 eV (20% of the mean size) in rev-vdW-DF2, 0.33 (37%) in r²SCAN+rVV10, 0.18 (21%) in optB88-vdW and 0.27 (30%) in RPBE. These are too few for a pass.", "A lower arrangement may exist. A fragment that is no step's reactant has seldom had such a start.", "Of 161 random states and tops on covered faces, a search twice as long from another seed found one lower by over 0.1 eV for 29 (18%), by 1.12 eV at most, and only a higher one for 25. It found one for 1 of the 2 that had none.", "In 14 random cases with no spin in the narrower cells, VASP's r²SCAN+rVV10 gave the saddles' heights over their two ends within 0.008 eV of this program's on average (1.0% of their mean size), and 0.04 eV at worst."], "search": "The learned potential PET-MAD relaxed 72 starts, and then 32 changes to the lowest. Some were set aside, as it bonded to a spectator (13 starts); it broke up (1 start). Another learned potential relaxed the lowest again. DFT relaxed 5 of the proposed structures.", "reaction": "2 CH4(g) → C2H5* + 1.5 H2(g)", "its_energy_eV": {"covered": {"rev-vdW-DF2": 1.38, "r²SCAN+rVV10": 1.52, "optB88-vdW": 1.31, "RPBE": 2.08, "range": "0.77 eV, 49% of their mean size (0.21 eV without RPBE)", "signs": "agree"}, "clean": {"rev-vdW-DF2": 1.5, "r²SCAN+rVV10": 1.67, "optB88-vdW": 1.41, "RPBE": 2.09}}, "rise_from_the_clean_face_eV": {"rev-vdW-DF2": -0.12, "r²SCAN+rVV10": -0.14, "optB88-vdW": -0.11, "RPBE": -0.01, "range": "0.13 eV, of values near zero (0.03 eV without RPBE)", "signs": "too near zero to tell"}, "in_rev-vdW-DF2": {"bonded": "C to 1 Al", "bonded_on_the_clean_face": "C to 1 Al", "bonds_to_the_slab_Å": {"C1–Al(s)": [2.05]}, "own_bonds_Å": {"C1–H2": 1.1, "C1–H3": 1.1, "C1–C4": 1.53, "C4–H5": 1.1, "C4–H6": 1.1, "C4–H7": 1.1}, "bader_charge_e": -0.59, "bader_charges_e": {"C1": -0.59, "H2": -0.01, "H3": -0.01, "C4": 0.03, "H5": -0.01, "H6": -0.01, "H7": -0.0}, "work_function_eV": {"the_layer_alone": 4.91, "with_it": 4.96}, "to_the_nearest_spectators_Å": ["H5–C(l) 2.45", "C1–C(l) 3.05", "C1–N(l) 3.13"], "structure_Å": "C1 0.00 0.00 2.36; H2 0.98 0.45 2.60; H3 -0.74 0.80 2.52; C4 -0.28 -1.17 3.30; H5 -1.29 -1.59 3.16; H6 0.43 -2.00 3.16; H7 -0.21 -0.85 4.35; Al(s) 0.10 -0.31 0.33; C(l) -2.74 -1.84 1.19; C(l) 2.02 -1.96 1.17; N(l) 0.72 2.87 1.34"}, "run_times": ["a search for a fragment's layers with the learned potential PET-MAD (96 atoms): 3,418 s on 16 vCPUs (AMD EPYC).", "anneals by molecular dynamics, and relaxations with a learned potential, and not DFT (72 atoms): 94 s on one shared H100.", "relaxations with a learned potential, and not DFT, 2 runs (72 to 79 atoms): 1 to 2 s each on one shared H100.", "rev-vdW-DF2 relaxation of a slab in our DFT code, 10 runs (72 to 79 atoms): 33 to 212 s each on 16 vCPUs (AMD EPYC, Intel Xeon).", "rev-vdW-DF2 single point on a slab in our DFT code, with a search for lower electronic states, 3 runs (72 to 79 atoms): 22 to 373 s each on 16 vCPUs (AMD EPYC, Intel Xeon).", "a search for a fragment's poses with the learned potential PET-MAD (71 atoms): 144 s on 16 vCPUs (AMD EPYC).", "a search for a fragment's poses among spectators with the learned potential PET-MAD (79 atoms): 236 s on 16 vCPUs (AMD EPYC).", "r²SCAN+rVV10 single point on a slab in our DFT code, with a search for lower electronic states, 2 runs (72 to 79 atoms): 76 to 146 s each on 16 vCPUs (AMD EPYC).", "optB88-vdW single point on a slab in our DFT code, with a search for lower electronic states, 2 runs (72 to 79 atoms): 25 to 31 s each on 16 vCPUs (AMD EPYC).", "RPBE single point on a slab in our DFT code, with a search for lower electronic states, 2 runs (72 to 79 atoms): 21 to 22 s each on 16 vCPUs (AMD EPYC).", "rev-vdW-DF2 force constants of an adsorbate by finite differences in our DFT code, 2 runs (79 atoms): 214 to 434 s each on 16 vCPUs (AMD EPYC)."]}